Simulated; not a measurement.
{"formula": "C12H14N2O", "space_group": "P-1", "property": "Bader charges", "method": {"name": "r²SCAN+rVV10, with Bader's analysis of the density", "program": "our DFT code", "known_error": "In our tests on over 100 crystals, our DFT code's and VASP's mean charges of an element differed by 0.01 e in the median, and by about 0.3 e at most, in perchlorates, where our DFT code's match a calculation with all the electrons."}, "notes": ["Sites are numbered by element in the order of the structure's list, and are given only where an element's atoms differ by 0.05 e or more.", "A Bader charge is not an oxidation state: in a salt it's usually smaller, and in an alloy it also counts how the atoms share the space.", "Our own script averages the atoms' charges, and gives any maximum of the density on a bond between two like atoms of a non-metal or metalloid to those atoms."], "caution": "The crystal's structure or ground state is in some doubt; see the notes after the results.", "values": {"mean_charges_e": {"C": 0.23, "H": 0.07, "O": -1.19, "N": -1.26}, "charges_of_unlike_sites_e": {"C1": -0.02, "C2": -0.03, "C3": 0.4, "C4": 1.25, "C5": -0.05, "C6": 1.03, "C7": -0.03, "C8": -0.03, "C9": -0.02, "C10": -0.04, "C11": -0.03, "C12": 0.36, "H1": 0.04, "H2": 0.0, "H3": 0.49, "H4": 0.01, "H5": -0.01, "H6": 0.04, "H7": 0.05, "H8": 0.05, "H9": 0.04, "H10": 0.0, "H11": 0.11, "H12": 0.05, "H13": 0.01, "H14": 0.06}, "mean_basin_volumes_Å3": {"C": 9.4, "H": 6.2, "O": 17.9, "N": 14.2}}, "structure": {"cell": {"a": 5.618, "b": 9.159, "c": 10.255, "alpha": 77.99, "beta": 78.82, "gamma": 76.49}, "sites": [["C", "2i", 0.0188, 0.3728, 0.2434], ["C", "2i", 0.0889, 0.216, 0.0615], ["C", "2i", 0.0925, 0.7278, 0.8192], ["C", "2i", 0.2538, 0.9665, 0.7195], ["C", "2i", 0.2589, 0.7241, 0.2355], ["C", "2i", 0.2902, 0.0908, 0.5942], ["C", "2i", 0.2917, 0.6548, 0.3675], ["C", "2i", 0.3364, 0.6378, 0.8644], ["C", "2i", 0.3742, 0.8431, 0.1652], ["C", "2i", 0.4422, 0.1762, 0.6355], ["C", "2i", 0.445, 0.7044, 0.4331], ["C", "2i", 0.4773, 0.1052, 0.7682], ["H", "2i", 0.0188, 0.1363, 0.0205], ["H", "2i", 0.0765, 0.4634, 0.1648], ["H", "2i", 0.0519, 0.8775, 0.6299], ["H", "2i", 0.1166, 0.5747, 0.6791], ["H", "2i", 0.1168, 0.313, 0.9817], ["H", "2i", 0.1804, 0.3073, 0.2883], ["H", "2i", 0.1373, 0.6853, 0.1858], ["H", "2i", 0.2682, 0.1599, 0.0917], ["H", "2i", 0.195, 0.5642, 0.4184], ["H", "2i", 0.3002, 0.5376, 0.9382], ["H", "2i", 0.3457, 0.8946, 0.0627], ["H", "2i", 0.4216, 0.7058, 0.9102], ["H", "2i", 0.4663, 0.5975, 0.7794], ["H", "2i", 0.4733, 0.6536, 0.5358], ["O", "2i", 0.2137, 0.1033, 0.4885], ["N", "2i", 0.1356, 0.8596, 0.713], ["N", "2i", 0.3591, 0.9805, 0.8183]], "relaxed_in": "r²SCAN+rVV10", "starting_structure": "a measured one from the Crystallography Open Database"}, "ground_state": {"method": "r²SCAN+rVV10", "program": "our DFT code", "energy_above_hull_meV_per_atom": 160, "magnetic_order": "none"}, "notes_on_the_results": {"notes": ["The remaining notes are on the crystal's structure and ground state.", "Its volume ends 9% smaller than in the measured structure from which it began. The calculation leaves out thermal and zero-point expansion.", "In our tests on crystals of molecules, so narrow a gap in r²SCAN+rVV10 was typically 25 to 40% narrower than HSE06's, which may itself be too narrow."]}, "run_times": {"this_property": ["Our DFT code, r²SCAN+rVV10 single point with Bader charges (58 atoms, 84 k-points): 41 s on 16 vCPUs (Intel Xeon)."]}}